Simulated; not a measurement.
{"formula": "Ba4Pt2I", "space_group": "R-3m", "property": "relaxed structure and formation energy", "method": {"name": "r²SCAN+rVV10", "program": "our DFT code", "known_error": "On layered crystals in our tests, it missed measured formation enthalpies by 0.08 eV per atom and volumes by 1.9% on average. Its competing phases and elements may have used any of our builds. Put on one zero, their energies agreed within 0.13 meV per atom in nine of ten, but about one magnetic run in fifty ended in another state."}, "notes": ["A learned potential took the relaxation's first steps, and DFT finished it. No distortion of lower symmetry was looked for, except any that an order of spins or orbitals brings, so the crystal may be unstable against one.", "The values with spin–orbit coupling rest on a further run, with no atom moved. All the others leave it out. In our tests on six compounds, our DFT code and VASP differed by 0.01 eV per atom on average in the coupling's effect on the formation energy.", "The hull is built from a list of measured and predicted phases of these elements, in the same method. Most of those were relaxed by a learned potential and then loosely by DFT, which in a few left the potential's cell as it was.", "In our tests the cohesive energies of 22 transition metals missed by 0.4 eV per atom on average, and a compound carries its elements' errors in proportion.", "The states at the Fermi level are averaged over about 0.1 eV.", "A label such as Ba1 counts that element's sites, in the structure's order.", "The formation energy is relative to bcc Ba, fcc Pt and solid I₂.", "Our list of phases has no other structure of this formula, so none was compared."], "values": {"formation_energy_eV_per_atom": -1.046, "energy_above_hull_meV_per_atom": 0, "cohesive_energy_eV_per_atom": 4.27, "band_gap_eV": 0.0, "states_at_fermi_level_per_eV_per_atom": 0.45, "unenhanced_sommerfeld_coefficient_mJ_per_K2_per_mol_of_atoms": 1.06, "density_g_per_cm3": 6.23, "volume_Å3_per_atom": 40.59, "magnetic_order": "none", "formation_energy_with_spin_orbit_eV_per_atom": -0.998, "band_gap_with_spin_orbit_eV": 0.0, "states_at_fermi_level_with_spin_orbit_per_eV_per_atom": 0.47, "dimensions_of_bonding": 2, "is_polar": false, "nearest_neighbours_Å": {"Ba–Pt": 3.12, "Ba–I": 3.66}, "neighbours": {"Ba1": "3 Pt at 3.12 Å", "Ba2": "3 Pt at 3.13 Å and 3 I at 3.66 Å", "Pt": "6 Ba (3 at 3.12 and 3 at 3.13 Å) [octahedron, angles 86 to 94°]", "I": "6 Ba at 3.66 Å [IBa₆ octahedron, angles 77 to 103°]"}, "lowest_mixture_of_other_formulas": [{"formula": "Ba2PtI", "space_group": "R-3m", "share_of_atoms": 0.571, "formation_energy_eV_per_atom": -1.31, "structure_is_from": "OQMD"}, {"formula": "Ba2Pt", "space_group": "R-3m", "share_of_atoms": 0.429, "formation_energy_eV_per_atom": -0.668, "structure_is_from": "Alexandria"}], "energy_above_that_mixture_meV_per_atom": -11}, "structure": {"cell": {"a": 4.55, "c": 47.538}, "sites": [["Ba", "6c", 0, 0, 0.1246], ["Ba", "6c", 0, 0, 0.2798], ["Pt", "6c", 0, 0, 0.4225], ["I", "3a", 0, 0, 0]], "relaxed_in": "r²SCAN+rVV10", "before_relaxation": {"source": "a calculated one from the Alexandria database", "space_group": "R-3m", "cell": {"a": 4.639, "c": 48.191}, "sites": [["Ba", "6c", 0, 0, 0.1248], ["Ba", "6c", 0, 0, 0.2795], ["Pt", "6c", 0, 0, 0.4229], ["I", "3a", 0, 0, 0]]}}, "notes_on_the_results": {"notes": ["Through its 3 I, Ba2 shares edges with 3 Ba, and corners with 9 Ba (Ba–I–Ba 77 to 180°). That count leaves out Pt.", "The strongest bonds, judged by their lengths, form layers, and the shortest contact between those is Ba–Ba at 4.79 Å.", "The relaxed crystal is itself among the listed phases, one from Alexandria.", "No moments survive from a start with parallel spins. The first, coarse run had moments, which died in the relaxation."]}, "run_times": {"relaxation_and_ground_state": ["The learned potential PET-MAD, first guess at the structure, which DFT may not use (7 atoms): 18 s on 4 vCPUs (AMD EPYC).", "Our DFT code, r²SCAN+rVV10 single point, 3 runs (7 atoms): from 10 s (128 k-points, light settings) to 27 s (128 k-points, spin-polarised, light settings) on 4 vCPUs (Intel Xeon), summing to 64 s.", "Our DFT code, r²SCAN+rVV10 relaxation, 2 runs (7 atoms, 5 steps): 8 s (128 k-points, spin-polarised) and 16 s (392 k-points) on 16 vCPUs.", "Our DFT code, r²SCAN+rVV10 single point with band energies (7 atoms, 196 k-points, bands at 104 k-points): 12 s on 16 vCPUs (Intel Xeon).", "Our DFT code, r²SCAN+rVV10 single point with density of states (7 atoms, 100 k-points, 800-point k-mesh for the density of states): 8 s on 16 vCPUs (Intel Xeon).", "Our DFT code, r²SCAN+rVV10+SOC single point with density of states (7 atoms, 100 k-points, 800-point k-mesh for the density of states): 25 s on 16 vCPUs (Intel Xeon).", "Together these used 24 vCPU-minutes."]}}